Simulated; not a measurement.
{"formula": "BaMn2Sb2", "space_group": "I4/mmm", "property": "relaxed structure and ground state", "method": {"name": "optB86b-vdW", "program": "VASP 6.6.1", "in_general": "The crystal is relaxed with density functional theory in VASP, a plane-wave PAW code, using optB86b-vdW, a nonlocal van der Waals functional, with spin. DFT starts from a learned potential's guess (PET-MAD or PET-OMat) where that lies near the starting structure, and from the starting structure too where the guess goes far. A few collinear magnetic orders are tried wherever a moment survives, and the relaxation keeps the starting symmetry unless such an order lowers it. All this is at 0 K, for perfectly ordered crystals, without zero-point energy, spin–orbit coupling or a Hubbard U. VASP gives the energies, forces and stresses, and our own optimiser moves the atoms and the cell, with the stress corrected for the finite cutoff.", "caveats": ["This functional's exchange is a GGA's, which makes a magnetic insulator's gap far too narrow, or closes it. In our test rev-vdW-DF2 gave NiCl₂ 1.0 eV, where HSE06 gave 4.2."]}, "notes": ["This functional's exchange is a GGA's, which makes a magnetic insulator's gap far too narrow, or closes it. In our test rev-vdW-DF2 gave NiCl₂ 1.0 eV, where HSE06 gave 4.2."], "structure": {"cell": {"a": 4.331, "c": 13.971}, "sites": [["Ba", "2a", 0, 0, 0], ["Mn", "4d", 0, 0.5, 0.25], ["Sb", "4e", 0, 0, 0.3636]], "relaxed_in": "optB86b-vdW", "starting_structure": "a calculated one from the Materials Project", "before_relaxation": {"space_group": "I4/mmm", "cell": {"a": 4.53, "c": 12.944}, "sites": [["Ba", "2a", 0, 0, 0], ["Mn", "4d", 0, 0.5, 0.25], ["Sb", "4e", 0, 0, 0.3638]]}}, "values": {"volume_Å3_per_atom": 26.21, "density_g_per_cm3": 6.22, "formation_energy_eV_per_atom": -0.417, "band_gap_eV": 0.12, "least_direct_gap_eV": 0.29, "magnetic_order": "antiferromagnetic", "net_spin_moment_μB_per_formula_unit": 0.0, "largest_atomic_spin_moment_μB": 3.63}, "notes_on_the_results": {"notes": ["Relaxed BaMn₂Sb₂: space group I4/mmm, 5 atoms in the primitive cell, 26.21 Å³ per atom, 6.22 g/cm³", "Neighbours: Ba has 8 Sb at 3.61 Å. Mn has 4 Sb at 2.69 Å and 4 Mn at 3.06 Å. Sb has 4 Mn at 2.69 Å and 4 Ba at 3.61 Å. The shortest Sb–Sb distance is 3.81 Å.", "Formation energy: −0.417 eV per atom, from bcc Ba (space group Im-3m), antiferromagnetic γ-Mn (space group I4/mmm, not its usual form) and rhombohedral Sb (space group R-3m).", "Magnetism: antiferromagnetic, with no net moment. Spins are opposed in all of the Mn–Mn pairs at 3.06 Å and in none at 4.33 Å. The spins form alternating (101) layers, 2.1 Å apart. The moments within atomic spheres, whose radii are about 0.4 of each atom's shortest bond and so grow with it, are Mn ±3.63 μB.", "This is the lowest state found from 18 collinear starts. On one structure close to the final one, rougher runs with fewer k-points give the states these energies in meV per Mn, by the share of Mn–Mn pairs that are opposed: this order (all at 3.06 Å and all at 6.99 Å), −307; all at 3.06 Å and none at 6.99 Å, −279; half at 3.06 Å and none at 6.99 Å, −189; half at 3.06 Å and half at 6.99 Å, −153; parallel, 0. With each relaxed and with the full k-points, this state lies 279 meV per Mn below parallel spins. The list leaves out further states, from +1.1 up.", "Band gap (optB86b-vdW): 0.12 eV, indirect, from a point near k = (0.03, 0.03, 0) to a point near k = (0, 0, 0.56). At their nearest, the two edges' k-points lie 0.26 Å⁻¹ apart. The least direct gap is 0.29 eV, at a point near k = (0, 0, 0.19). Here k is in the reciprocal axes of the conventional cell."]}, "run_times": {"this_calculation": ["VASP, optB86b-vdW single point, 26 runs (spin-polarised): from 41 s (5 atoms, 200 k-points, light settings) to 7.2 min (10 atoms, 128 k-points, light settings) on 16 vCPUs, summing to 73 min.", "The learned potential PET-OMat, finite-difference Hessian to precondition DFT's relaxation, 6 runs (5 atoms): 9 to 12 s each on 4 vCPUs (AMD EPYC), summing to 63 s.", "VASP, optB86b-vdW relaxation, 6 runs (5 atoms, spin-polarised): from 2.3 min (72 k-points, 3 steps) to 6.2 min (400 k-points, 5 steps) on 16 vCPUs, summing to 24 min.", "VASP, optB86b-vdW single point with band energies (5 atoms, 147 k-points, bands at 151 k-points, spin-polarised): 4.0 min on 16 vCPUs (AMD EPYC).", "Together these used 27 vCPU-hours."]}}